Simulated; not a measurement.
{"material": "P6/mmm LaGa₂(0001) on Fm-3m HfB₁₂(100)", "family": "joints between two conductors", "design": {"substrate": "HfB12", "film": "LaGa2", "fit": 1}, "method": "One abrupt interface between two stoichiometric slabs in vacuum, at 0 K, with the film strained to the substrate. Indices are on the axes of each space group's standard setting. Each crystal was relaxed beforehand in r²SCAN+rVV10 in VASP. The learned potential PET-MAD ranked its faces and endings, and with D3 chose the arrangement, and but for magnetic metals and some other magnets set the film's thinning and inner displacements and each slab's far face, which DFT holds as they are. r²SCAN+rVV10 in our DFT code (PAW, 480 eV, dipole correction) relaxed up to 6 Å on each side of the interface, and the same atoms of each slab alone, for up to three pairs of endings. The values are those of the pair with the highest work of separation less the cost of its two cuts, which is the potential's less what the bare slabs gain in DFT.", "check_against_measurements": {"summary": "The works were compared with published values for 30 pairs. The 6 pairs of solid elements, whose values rest on estimated surface energies, were 0.27 J/m² off (root mean square), but the 24 of a metal on a carbide, nitride or boride, mostly measured as liquid drops and then raised by 28% (the median by which the solid metals' calculated surface energies exceed their liquids' measured surface tensions), were 1.3 J/m² too high on average, and their differences hardly beat predicting none (1.15 against 1.26 J/m²). The work functions of 41 faces, nearly all of elements, were 0.31 eV off, and 0.11 eV too low on average. Works between other compounds, and the distance, are unchecked. About a fifth of the library was added after this comparison: most of its magnets, ordered alloys and semimetals, every crystal of over 24 atoms, and those with Pr, Nd or a noble gas.", "properties": {"work of separation": {"bar": "missed, with an error in a change of 1.18 J/m², against a bar of 0.45 and 1.44 for predicting no change", "least_change_taken_as_resolved": "1.45 J/m²"}, "contact potential": {"bar": "missed, with an error in a change of 0.41 eV, against a bar of 0.30 and 0.82 for predicting no change", "least_change_taken_as_resolved": "0.45 eV"}}}, "warnings": ["Nothing tests how far the two crystals would react in time, or whether this interface could be grown. Other faces, endings or oxygen contents can give very different values."], "substrate": {"formula": "HfB12", "space_group": "Fm-3m", "lattice_lengths_A": [7.364, 7.364, 7.364], "face": "(100)", "cells_in_the_ending": 1, "outer_planes_before_relaxing": "B₄, B₄ at 1.2 Å, HfB₄ at 2.4 Å", "on_the_relaxed_bare_face": "each element's outermost atom lies at a depth of 0.0 Å for B and 2.7 Å for Hf", "bare_work_function_eV": 4.65}, "film": {"formula": "LaGa2", "space_group": "P6/mmm", "lattice_lengths_A": [4.283, 4.283, 4.457], "face": "(0001)", "cells_in_the_ending": 1, "outer_planes_before_relaxing": "La, Ga₂ at 2.2 Å", "on_the_relaxed_bare_face": "each element's outermost atom lies at a depth of 0.0 Å for La and 1.9 Å for Ga", "note": "The lattice lengths are the unstrained crystal's, and the bare levels the strained film's.", "bare_work_function_eV": 3.35}, "fit": "5 cells of LaGa₂(0001) on 3 of HfB₁₂(100), with [1-100] along [001], in 81.3 Å² and 162 atoms; the film is strained by +3.1% and −0.7% in the plane and −1.2% along its normal", "values": {"work_of_separation_J_per_m2": 3.05, "shortest_distance_across_A": 2.47, "contact_potential_eV": -1.3}, "standard_errors": {}, "definitions": {"work_of_separation_J_per_m2": "The energy to part the interface into two relaxed slabs, with the film still strained.", "shortest_distance_across_A": "The shortest distance between an atom of the substrate and one of the film.", "contact_potential_eV": "The film's work function less the substrate's, on the bare faces that join."}, "search": ["the learned potential PET-MAD, with D3's dispersion, relaxed 32 placings of 4 pairs of endings, and has a work of separation of 3.25 J/m² for this one", "HfB₁₂ ends, before relaxing and in one cell of its face, in B₄, B₄ at 1.2 Å, HfB₄ at 2.4 Å", "LaGa₂ ends, before relaxing and in one cell of its face, in La, Ga₂ at 2.2 Å"], "other_endings": ["in the same DFT with HfB₁₂ ending in HfB₄, B₄ at 1.3 Å, B₄ at 2.4 Å, which ranks 0.73 J/m² behind: contact potential −0.65 eV and work of separation 2.31 J/m², with a bare work function of 3.99 eV for HfB₁₂ and La–B nearest across (its joined cell's furthest atom, of B, moved 0.58 Å)", "in the same DFT with LaGa₂ ending in Ga₂, La at 2.2 Å, which ranks 0.75 J/m² behind: contact potential −0.35 eV and work of separation 2.29 J/m², with a bare work function of 4.30 eV for LaGa₂ and Ga–B nearest across (its joined cell's furthest atom, of Ga, moved 1.46 Å; less sure, for a rearranged joined cell)"], "bonding": "shortest distance across 2.47 Å (La–B, the film's atom first); contacts within 1.17 times their covalent radii and 0.7 Å of both atoms' shortest: La–B 34.4 per nm² at 2.47–3.36 Å", "structure": {"cell_A": [[5.207, 5.207, 0.0], [-10.414, 5.207, 0.0], [0.0, 0.0, 35.84]], "symbols": "Hf B B B B B B B B B B B B Hf B B B B B B B B B B B B Hf B B B B B B B B B B B B Hf B B B B B B B B B B B B Hf B B B B B B B B B B B B Hf B B B B B B B B B B B B Hf B B B B B B B B B B B B Hf B B B B B B B B B B B B Hf B B B B B B B B B B B B Ga Ga La Ga Ga La Ga Ga La Ga Ga La Ga Ga La Ga Ga La Ga Ga La Ga Ga La Ga Ga La Ga Ga La Ga Ga La Ga Ga La Ga Ga La Ga Ga La Ga Ga La", "substrate_atoms": 117, "positions_from_the_learned_potential_A": [[-2.52, 7.73, 7.39], [-1.52, 5.48, 6.86], [-3.14, 5.27, 7.13], [-5.27, 3.14, 7.13], [-5.48, 6.72, 6.86], [-4.28, 6.09, 8.1], [-6.09, 4.28, 8.1], [-4.2, 9.41, 8.0], [-0.82, 6.03, 8.35], [-3.48, 6.89, 9.41], [-6.89, 3.48, 9.41], [-3.47, 8.68, 9.37], [-1.69, 6.9, 9.51], [-5.21, 5.21, 10.7], [-4.35, 7.82, 10.66], [-0.82, 7.85, 10.69], [-2.64, 6.02, 10.7], [-7.82, 4.35, 10.66], [-6.93, 3.49, 11.94], [-3.49, 6.93, 11.94], [-1.72, 6.93, 11.94], [-3.49, 8.69, 11.94], [-6.09, 4.33, 13.17], [-4.32, 6.07, 13.15], [-0.91, 6.1, 13.15], [-4.3, 9.53, 13.13], [-2.64, 7.8, 14.12], [-1.75, 5.21, 14.45], [-3.45, 5.14, 14.42], [-5.11, 8.65, 14.38], [-5.23, 6.96, 14.41], [-4.17, 6.2, 15.61], [-6.24, 4.2, 15.47], [-4.56, 9.76, 15.83], [-0.64, 5.88, 15.91], [-3.19, 7.22, 16.59], [-2.02, 8.42, 16.39], [-3.58, 8.81, 16.76], [-1.52, 6.95, 16.86], [-7.72, 7.73, 7.39], [-6.72, 5.48, 6.86], [-8.35, 5.27, 7.13], [-5.27, 8.35, 7.13], [-0.27, 1.52, 6.86], [-9.49, 6.09, 8.1], [-6.09, 9.49, 8.1], [1.0, 4.2, 8.0], [-6.03, 6.03, 8.35], [-8.69, 6.89, 9.41], [-6.89, 8.69, 9.41], [1.74, 3.47, 9.37], [-6.89, 6.9, 9.51], [-0.0, 0.0, 10.7], [0.86, 2.62, 10.66], [-6.02, 7.85, 10.69], [-7.85, 6.02, 10.7], [2.59, 4.35, 10.66], [3.49, 3.49, 11.94], [1.72, 1.72, 11.94], [-6.93, 6.93, 11.94], [1.72, 3.49, 11.94], [-6.08, 9.54, 13.16], [0.87, 0.89, 13.15], [-6.08, 6.1, 13.12], [0.89, 4.29, 13.16], [-7.82, 7.78, 14.11], [-6.97, 5.31, 14.38], [-8.65, 5.19, 14.41], [-0.01, 3.45, 14.45], [-0.09, 1.76, 14.42], [0.99, 1.05, 15.59], [-6.22, 9.38, 15.48], [0.67, 4.58, 15.91], [-5.87, 5.85, 15.83], [2.0, 2.03, 16.56], [-7.2, 8.4, 16.41], [1.73, 3.69, 16.87], [-6.83, 6.82, 16.76], [-2.52, 2.52, 7.39], [3.69, 5.48, 6.86], [2.06, 5.27, 7.13], [-0.06, 3.14, 7.13], [-0.27, 6.72, 6.86], [0.92, 6.09, 8.1], [-0.88, 4.28, 8.1], [-4.2, 4.2, 8.0], [-0.82, 0.82, 8.35], [1.73, 6.89, 9.41], [-1.68, 3.48, 9.41], [-3.47, 3.47, 9.37], [-1.69, 1.69, 9.51], [-0.0, 5.21, 10.7], [-4.35, 2.62, 10.66], [-0.82, 2.64, 10.69], [2.57, 6.02, 10.7], [-2.62, 4.35, 10.66], [-1.72, 3.49, 11.94], [1.72, 6.93, 11.94], [-1.72, 1.72, 11.94], [-3.49, 3.49, 11.94], [-0.87, 4.34, 13.14], [0.87, 6.08, 13.17], [-0.89, 0.89, 13.13], [-4.3, 4.31, 13.14], [-2.57, 2.64, 14.11], [3.44, 5.3, 14.4], [1.77, 5.1, 14.4], [-5.12, 3.44, 14.4], [-0.11, 6.97, 14.4], [1.01, 6.22, 15.46], [-1.02, 4.19, 15.71], [-4.58, 4.54, 15.89], [-0.66, 0.63, 15.88], [-3.21, 2.0, 16.35], [-2.03, 3.18, 16.7], [-3.69, 3.49, 16.81], [-1.72, 1.53, 16.8], [-1.07, 7.18, 28.98], [-3.49, 7.89, 28.98], [-2.79, 5.46, 27.14], [-1.07, 7.19, 24.98], [-3.49, 7.89, 24.98], [-2.8, 5.46, 22.83], [-1.12, 7.19, 20.51], [-3.47, 7.92, 20.86], [-2.87, 5.31, 18.48], [-9.4, 5.1, 28.98], [3.8, 5.81, 28.98], [-5.92, 8.59, 27.14], [-9.4, 5.11, 24.98], [3.8, 5.81, 24.98], [-5.91, 8.6, 22.82], [-9.33, 5.13, 20.6], [3.78, 5.78, 20.83], [-5.75, 8.81, 18.42], [-5.23, 6.14, 28.98], [-7.65, 6.85, 28.98], [-6.96, 4.42, 27.14], [-5.24, 6.15, 24.98], [-7.65, 6.85, 24.98], [-6.94, 4.44, 22.82], [-5.2, 6.22, 20.59], [-7.63, 6.87, 20.84], [-6.71, 4.6, 18.41], [-2.11, 3.02, 28.98], [-4.53, 3.72, 28.98], [1.37, 6.5, 27.14], [-2.11, 3.03, 24.98], [-4.53, 3.73, 24.98], [1.35, 6.49, 22.81], [-2.17, 2.96, 20.59], [-4.55, 3.71, 20.82], [1.07, 6.23, 18.41], [2.06, 4.06, 28.98], [-0.36, 4.76, 28.98], [0.33, 2.34, 27.14], [2.05, 4.07, 24.98], [-0.36, 4.77, 24.98], [0.33, 2.33, 22.82], [2.05, 4.01, 20.51], [-0.42, 4.71, 20.84], [0.16, 2.24, 18.48]], "relaxed_positions_A": [[-2.52, 7.73, 7.39], [-1.52, 5.48, 6.86], [-3.14, 5.27, 7.13], [-5.27, 3.14, 7.13], [-5.48, 6.72, 6.86], [-4.28, 6.09, 8.1], [-6.09, 4.28, 8.1], [-4.2, 9.41, 8.0], [-0.82, 6.03, 8.35], [-3.48, 6.89, 9.41], [-6.89, 3.48, 9.41], [-3.47, 8.68, 9.37], [-1.69, 6.9, 9.51], [-5.21, 5.21, 10.7], [-4.35, 7.82, 10.66], [-0.82, 7.85, 10.69], [-2.64, 6.02, 10.7], [-7.82, 4.35, 10.66], [-6.93, 3.49, 11.94], [-3.49, 6.93, 11.94], [-1.72, 6.93, 11.94], [-3.49, 8.69, 11.94], [-6.08, 4.35, 13.14], [-4.33, 6.06, 13.12], [-0.92, 6.11, 13.16], [-4.28, 9.51, 13.16], [-2.64, 7.79, 14.17], [-1.75, 5.23, 14.45], [-3.43, 5.18, 14.42], [-5.14, 8.64, 14.38], [-5.22, 6.95, 14.42], [-4.17, 6.2, 15.63], [-6.24, 4.19, 15.48], [-4.56, 9.76, 15.82], [-0.65, 5.9, 15.88], [-3.18, 7.21, 16.65], [-2.02, 8.43, 16.42], [-3.59, 8.81, 16.78], [-1.52, 6.94, 16.89], [-7.72, 7.73, 7.39], [-6.72, 5.48, 6.86], [-8.35, 5.27, 7.13], [-5.27, 8.35, 7.13], [-0.27, 1.52, 6.86], [-9.49, 6.09, 8.1], [-6.09, 9.49, 8.1], [1.0, 4.2, 8.0], [-6.03, 6.03, 8.35], [-8.69, 6.89, 9.41], [-6.89, 8.69, 9.41], [1.74, 3.47, 9.37], [-6.89, 6.9, 9.51], [-0.0, 0.0, 10.7], [0.86, 2.62, 10.66], [-6.02, 7.85, 10.69], [-7.85, 6.02, 10.7], [2.59, 4.35, 10.66], [3.49, 3.49, 11.94], [1.72, 1.72, 11.94], [-6.93, 6.93, 11.94], [1.72, 3.49, 11.94], [-6.07, 9.55, 13.13], [0.86, 0.87, 13.13], [-6.1, 6.12, 13.15], [0.9, 4.28, 13.17], [-7.82, 7.79, 14.16], [-6.97, 5.31, 14.38], [-8.65, 5.2, 14.41], [-0.0, 3.46, 14.44], [-0.07, 1.77, 14.41], [0.99, 1.04, 15.59], [-6.22, 9.38, 15.5], [0.69, 4.57, 15.87], [-5.87, 5.85, 15.84], [1.98, 2.03, 16.59], [-7.2, 8.38, 16.45], [1.72, 3.69, 16.86], [-6.86, 6.79, 16.79], [-2.52, 2.52, 7.39], [3.69, 5.48, 6.86], [2.06, 5.27, 7.13], [-0.06, 3.14, 7.13], [-0.27, 6.72, 6.86], [0.92, 6.09, 8.1], [-0.88, 4.28, 8.1], [-4.2, 4.2, 8.0], [-0.82, 0.82, 8.35], [1.73, 6.89, 9.41], [-1.68, 3.48, 9.41], [-3.47, 3.47, 9.37], [-1.69, 1.69, 9.51], [-0.0, 5.21, 10.7], [-4.35, 2.62, 10.66], [-0.82, 2.64, 10.69], [2.57, 6.02, 10.7], [-2.62, 4.35, 10.66], [-1.72, 3.49, 11.94], [1.72, 6.93, 11.94], [-1.72, 1.72, 11.94], [-3.49, 3.49, 11.94], [-0.87, 4.35, 13.12], [0.86, 6.07, 13.14], [-0.91, 0.91, 13.15], [-4.28, 4.29, 13.17], [-2.57, 2.64, 14.19], [3.44, 5.27, 14.39], [1.77, 5.13, 14.38], [-5.16, 3.43, 14.38], [-0.09, 6.96, 14.38], [1.02, 6.23, 15.48], [-1.02, 4.2, 15.7], [-4.55, 4.52, 15.85], [-0.68, 0.65, 15.84], [-3.2, 2.01, 16.39], [-2.02, 3.19, 16.74], [-3.69, 3.5, 16.86], [-1.7, 1.54, 16.83], [-1.09, 7.14, 29.22], [-3.51, 7.84, 29.22], [-2.81, 5.42, 27.38], [-1.09, 7.15, 25.22], [-3.51, 7.85, 25.22], [-2.83, 5.41, 23.04], [-1.12, 7.13, 20.81], [-3.49, 7.88, 20.89], [-2.86, 5.34, 18.59], [-9.42, 5.06, 29.22], [3.78, 5.76, 29.22], [-5.94, 8.54, 27.38], [-9.42, 5.06, 25.22], [3.78, 5.77, 25.22], [-5.93, 8.55, 23.02], [-9.39, 5.09, 20.81], [3.76, 5.76, 20.83], [-5.82, 8.72, 18.53], [-5.25, 6.1, 29.22], [-7.67, 6.8, 29.22], [-6.98, 4.38, 27.38], [-5.26, 6.11, 25.22], [-7.68, 6.81, 25.22], [-6.97, 4.39, 23.02], [-5.22, 6.14, 20.8], [-7.64, 6.83, 20.84], [-6.79, 4.45, 18.54], [-2.13, 2.97, 29.22], [-4.55, 3.68, 29.22], [1.35, 6.46, 27.38], [-2.13, 2.98, 25.22], [-4.55, 3.68, 25.22], [1.32, 6.43, 23.01], [-2.16, 2.95, 20.95], [-4.56, 3.67, 20.87], [1.14, 6.29, 18.51], [2.04, 4.01, 29.22], [-0.39, 4.72, 29.22], [0.31, 2.29, 27.38], [2.03, 4.02, 25.22], [-0.39, 4.72, 25.22], [0.3, 2.28, 23.03], [2.02, 4.0, 20.81], [-0.43, 4.68, 20.78], [0.21, 2.25, 18.59]], "largest_force_eV_per_A": 0.043}, "run_times": ["structure search with the learned potential PET-MAD and D3 (162 atoms): 343 s on 16 vCPUs (Intel Xeon).", "r²SCAN+rVV10 relaxation of a slab in our DFT code, 4 runs (117 to 162 atoms): 172 to 418 s each on 16 vCPUs (Intel Xeon).", "r²SCAN+rVV10 single point of a slab in our DFT code, 4 runs (117 to 162 atoms): 176 to 478 s each on 16 vCPUs (Intel Xeon).", "r²SCAN+rVV10 relaxation of a slab in our DFT code, 4 runs (45 to 162 atoms): 173 to 3,885 s each on 16 vCPUs (Intel Xeon).", "r²SCAN+rVV10 single point of a slab in our DFT code, 3 runs (45 to 162 atoms): 391 to 1,526 s each on 16 vCPUs (Intel Xeon)."]}